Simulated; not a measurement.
{"formula": "Li2AgGe", "space_group": "R-3m", "property": "surface energy and work function", "of": {"face": "(0 0 0 1)", "termination": "Li, with Ag at 0.96 Å beneath it as cut"}, "method": {"name": "r²SCAN on a slab", "program": "dft", "known_error": "In our r²SCAN tests, work functions were 0.2 eV too low on average and up to 0.7 (37 faces of 16 crystals), and five elements' mean surface energies within 21% of measurement; compounds' are untested."}, "notes": ["The surface stress is rough: in our test on one face of a metal, it went from 0.8 to 1.9 N/m with the mesh and the thickness.", "The cut breaks 17.5 Li–Li (2.78 Å), 11.7 Li–Ge (2.66 Å) and 5.8 Ag–Ag (2.99 Å) bonds per nm², for the two new faces together.", "The slab is bare and stoichiometric. A learned potential (PET-OMat) chose its cut and starting positions, from which r²SCAN relaxed it. A reconstruction may have been missed, and no other thickness was tried."], "caution": "The crystal's structure or ground state is in some doubt; see the notes after the results.", "values": {"surface_energy_J_per_m2": 0.53, "work_function_eV": 2.67, "tensile_surface_stress_averaged_over_directions_N_per_m": 0.4, "outer_atoms_move_out_from_slab_middle_A": {"Li": -0.07}}, "structure": {"cell": {"a": 4.444, "c": 42.676}, "sites": [["Li", "6c", 0, 0, 0.0927], ["Li", "6c", 0, 0, 0.1542], ["Li", "6c", 0, 0, 0.3421], ["Li", "6c", 0, 0, 0.4034], ["Ag", "6c", 0, 0, 0.2805], ["Ag", "6c", 0, 0, 0.4649], ["Ge", "6c", 0, 0, 0.0297], ["Ge", "6c", 0, 0, 0.2166]], "relaxed_in": "r²SCAN", "starting_structure": "a measured one from the Crystallography Open Database", "slab": {"atoms": 16, "thickness_A": 14.2, "surface_cell": {"a": 4.44, "b": 4.44, "gamma": 120.0}}}, "ground_state": {"method": "r²SCAN", "program": "dft", "energy_above_hull_meV_per_atom": 0, "magnetic_order": "none"}, "notes_on_the_results": {"notes": ["The remaining notes are on the crystal's structure and ground state.", "Only estimates put some other structures of this formula higher, so one may still be lower. They rest partly on a stored DFT result in the DFT code's r²SCAN+rVV10, shifted by a fit to the scale of the DFT code's r²SCAN, and partly on a structure that a learned potential relaxed, and DFT didn't."]}, "run_times": {"this_property": ["The learned potential PET-OMat, first guess at the structure, which DFT may not use (16 atoms): 10 s on 4 vCPUs (AMD EPYC).", "The learned potential PET-OMat, screening and relaxations of candidate slabs, 4 runs: from 1.8 min (at most 112 atoms, 1 face) to 4.3 min (at most 112 atoms, 13 faces) on 16 vCPUs, summing to 12 min.", "r²SCAN relaxation in a fixed cell, 4 runs (cell with vacuum): from 10 s (16 atoms, 81 k-points, 5 steps) to 3.9 min (96 atoms, 15 k-points, 5 steps) on 16 vCPUs, summing to 6.2 min.", "r²SCAN single point (16 atoms, 169 k-points, cell with vacuum): 13 s on 4 vCPUs (AMD EPYC).", "r²SCAN single point, 7 runs: from 28 s (16 atoms, 845 k-points) to 3.8 min (48 atoms, 52 k-points, cell with vacuum) on 16 vCPUs, summing to 12 min.", "Together these used 7.9 vCPU-hours.", "These runs were for 4 cuts of its faces together."]}}